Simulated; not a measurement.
{"formula": "BiAlRhO6", "space_group": "P-31c", "property": "Bader charges", "method": {"name": "r²SCAN, with Bader's analysis of the density", "program": "our DFT code", "known_error": "In our tests on over 100 crystals, our DFT code's and VASP's mean charges of an element differed by 0.01 e in the median, and by about 0.3 e at most, in perchlorates, where our DFT code's match a calculation with all the electrons."}, "notes": ["A Bader charge is not an oxidation state: in a salt it's usually smaller, and in an alloy it also counts how the atoms share the space.", "Our own script averages the atoms' charges, and gives any maximum of the density on a bond between two like atoms of a non-metal or metalloid to those atoms.", "Electrons between the atoms, as in an electride, count as an atom's unless the density has a maximum there.", "The values leave out spin–orbit coupling.", "The remaining notes are on the crystal's structure and ground state.", "Without a U, r²SCAN can turn an insulating oxide or halide with moments into a metal.", "The magnetic orders were compared without spin–orbit coupling, which is strong on Rh, and can change which is lowest.", "r²SCAN can give a metal moments that are too large, or that the real one lacks, and can choose the wrong order."], "caution": "The crystal's structure or ground state is in some doubt; see the notes after the results.", "values": {"mean_charges_e": {"Bi": 2.5, "Al": 2.59, "Rh": 1.73, "O": -1.14}, "mean_basin_volumes_Å3": {"Bi": 13.7, "Al": 3.1, "Rh": 10.4, "O": 12.0}}, "structure": {"cell": {"a": 5.016, "c": 9.085}, "sites": [["Bi", "2b", 0, 0, 0], ["Al", "2c", "1/3", "2/3", 0.25], ["Rh", "2d", "2/3", "1/3", 0.25], ["O", "12i", 0.0102, 0.3634, 0.1346]], "relaxed_in": "r²SCAN", "starting_structure": "a calculated one from the Alexandria database"}, "ground_state": {"method": "r²SCAN", "program": "our DFT code", "energy_above_hull_meV_per_atom": 81, "magnetic_order": "ferromagnetic"}, "notes_on_the_results": {"notes": ["The remaining notes are on the crystal's structure and ground state.", "The Rh ions lie on a symmetry axis and, by a rough count from the net moment, may have their d level partly filled. Uniform strains that split it led to no clearly lower state, but no run started from a Jahn–Teller distortion that alternates from ion to ion. So r²SCAN could have missed a gap that needs such a distortion, or an order of the orbitals or charges."]}, "run_times": {"this_property": ["Our DFT code, r²SCAN single point with Bader charges (18 atoms, 600 k-points, spin-polarised): 26 s on 16 vCPUs (AMD EPYC)."]}}